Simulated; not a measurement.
{"formula": "C14H18O12S2Zn", "space_group": "P-1", "property": "relaxed structure and formation energy", "method": {"name": "r²SCAN+rVV10", "program": "dft", "known_error": "On molecular and organic crystals with hydrogen in our tests, none with a Hubbard U, it put 14 formation energies 0.1 eV per atom below their measured enthalpies, and made volumes 5% too small, on average. Its competing phases and elements may have used one too. Put on one zero, their energies agreed within 0.13 meV per atom in nine of ten, but about one magnetic run in fifty ended in another state."}, "notes": ["The hull is built from a list of measured and predicted phases of these elements, in the same method. Most of those were relaxed by a learned potential and then loosely by DFT, which in a few left the potential's cell as it was.", "The formation energy leaves out zero-point energy, which matters with so much hydrogen.", "An organic compound can lie far above the hull and still keep, since its bonds change only over high barriers.", "The groups are judged by their atoms' distances, and leave out bonds to metals.", "A label such as H1 counts that element's sites, in the structure's order.", "Our list of phases has no other structure of this formula, so none was compared.", "The gap in r²SCAN+rVV10 is typically 20 to 30% too narrow, by our tests."], "values": {"formation_energy_eV_per_atom": -0.625, "energy_above_hull_meV_per_atom": 162, "cohesive_energy_eV_per_atom": 4.71, "band_gap_eV": 2.68, "gap_is_direct": false, "least_direct_gap_eV": 2.72, "density_g_per_cm3": 1.97, "volume_Å3_per_atom": 9.11, "magnetic_order": "none", "covalent_groups_of_non_metals_per_formula_unit": {"H2O": 4, "C7H5O4S": 2}, "dimensions_of_bonding": 1, "is_polar": false, "nearest_neighbours_Å": {"H–O": 0.97, "H–C": 1.08, "C–O": 1.23, "C–C": 1.38, "O–S": 1.52, "Zn–O": 2.05}, "neighbours": {"Zn": "6 O (2 at 2.05 and 4 at 2.12 Å) [ZnO₆ octahedron, angles 83 to 97°]", "H1": "1 O at 0.98 Å, facing 1 O at 1.90 Å (O–H···O 166°)", "H2, H3, H4 and H5": "1 C at 1.08 to 1.09 Å", "H6, H7 and H8": "1 O at 0.98 to 1.01 Å, facing 1 O at 1.62 to 1.70 Å (O–H···O 174 to 176°)", "H9": "1 O at 0.97 Å, facing 1 O at 2.25 Å (O–H···O 150°)", "C1, C2, C3 and C4": "1 H at 1.08 to 1.09 Å and 2 C at 1.38 to 1.39 Å (C–C–C 119 to 121°)", "C5": "2 O at 1.23 and 1.32 Å (124° apart) and 1 C at 1.48 Å", "C6": "3 C (2 at 1.39 and 1 at 1.48 Å)", "C7": "2 C at 1.39 Å (121° apart) and 1 S at 1.80 Å", "O1": "2 H at 0.98 Å (107° apart) and 1 Zn at 2.12 Å", "O2 and O4": "1 S at 1.52 to 1.54 Å and 1 Zn at 2.05 to 2.12 Å (S–O–Zn 124°)", "O3": "1 H at 1.01 Å and 1 C at 1.32 Å", "O5": "1 C at 1.23 Å", "O6": "2 H at 0.97 and 0.99 Å (106° apart)", "S": "2 O at 1.52 and 1.54 Å (109° apart) and 1 C at 1.80 Å"}, "lowest_mixture_of_other_formulas": [{"formula": "H2O", "space_group": "R-3", "share_of_atoms": 0.575, "formation_energy_eV_per_atom": -1.067, "structure_is_from": "the Materials Project"}, {"formula": "C", "share_of_atoms": 0.266}, {"formula": "CO2", "space_group": "Pa-3", "share_of_atoms": 0.096, "formation_energy_eV_per_atom": -1.384, "structure_is_from": "the Materials Project"}, {"formula": "ZnS", "space_group": "F-43m", "share_of_atoms": 0.043, "formation_energy_eV_per_atom": -0.973, "structure_is_from": "the Materials Project"}, {"formula": "S", "share_of_atoms": 0.021}], "energy_above_that_mixture_meV_per_atom": 162}, "measured": ["Measured at 295 K: a = 5.438 Å, b = 7.097 Å, c = 12.031 Å, α = 90.52°, β = 95.20° and γ = 102.28° (Wang et al., CrystEngComm, 2012; COD 7207811). The relaxed volume is 5.1% smaller. In the measured cell, the relaxed fractional coordinates put every atom but H within 0.13 Å of its measured place, and every H within 0.51 Å. A measured place of H is often rough, above all where it was found with X-rays, which hardly see H and put it too near the atom that it is bonded to.", "Measured: volume 9.61 Å³/atom (295 K, diffraction)."], "structure": {"cell": {"a": 5.356, "b": 6.85, "c": 11.995, "alpha": 90.8, "beta": 95.89, "gamma": 101.68}, "sites": [["Zn", "1a", 0, 0, 0], ["H", "2i", 0.0357, 0.6597, 0.9028], ["H", "2i", 0.0954, 0.0227, 0.676], ["H", "2i", 0.0988, 0.6086, 0.4556], ["H", "2i", 0.1062, 0.7087, 0.2578], ["H", "2i", 0.1036, 0.133, 0.478], ["H", "2i", 0.1682, 0.2636, 0.18], ["H", "2i", 0.3015, 0.3962, 0.8868], ["H", "2i", 0.3098, 0.5836, 0.7393], ["H", "2i", 0.4776, 0.6091, 0.9079], ["C", "2i", 0.2705, 0.1048, 0.6466], ["C", "2i", 0.2751, 0.689, 0.4275], ["C", "2i", 0.2779, 0.7441, 0.3166], ["C", "2i", 0.2745, 0.1629, 0.5368], ["C", "2i", 0.4925, 0.3025, 0.3772], ["C", "2i", 0.4984, 0.7386, 0.5017], ["C", "2i", 0.4958, 0.1514, 0.7191], ["O", "2i", 0.1035, 0.2669, 0.1004], ["O", "2i", 0.2495, 0.8496, 0.0862], ["O", "2i", 0.2882, 0.6069, 0.6561], ["O", "2i", 0.2837, 0.1481, 0.9024], ["O", "2i", 0.2936, 0.2506, 0.314], ["O", "2i", 0.3125, 0.5397, 0.8717], ["S", "2i", 0.4889, 0.0512, 0.8567]], "relaxed_in": "r²SCAN+rVV10", "before_relaxation": {"source": "a measured one from the Crystallography Open Database", "space_group": "P-1", "cell": {"a": 5.438, "b": 7.097, "c": 12.031, "alpha": 90.52, "beta": 95.2, "gamma": 102.28}, "sites": [["Zn", "1a", 0, 0, 0], ["H", "2i", 0.0273, 0.6879, 0.8929], ["H", "2i", 0.1288, 0.0367, 0.6754], ["H", "2i", 0.1298, 0.6203, 0.452], ["H", "2i", 0.1328, 0.7116, 0.2669], ["H", "2i", 0.1345, 0.1338, 0.4922], ["H", "2i", 0.1627, 0.2487, 0.1695], ["H", "2i", 0.304, 0.4216, 0.8854], ["H", "2i", 0.3051, 0.5915, 0.721], ["H", "2i", 0.3964, 0.6086, 0.925], ["C", "2i", 0.2775, 0.1053, 0.6499], ["C", "2i", 0.2778, 0.6899, 0.4264], ["C", "2i", 0.2791, 0.7443, 0.3155], ["C", "2i", 0.2823, 0.1622, 0.5403], ["C", "2i", 0.4952, 0.302, 0.3794], ["C", "2i", 0.4966, 0.7393, 0.4989], ["C", "2i", 0.4992, 0.1523, 0.7215], ["O", "2i", 0.0916, 0.2521, 0.1039], ["O", "2i", 0.2458, 0.8553, 0.0876], ["O", "2i", 0.288, 0.6082, 0.6536], ["O", "2i", 0.2996, 0.1517, 0.9083], ["O", "2i", 0.3031, 0.2527, 0.3177], ["O", "2i", 0.3032, 0.5392, 0.873], ["S", "2i", 0.4922, 0.0544, 0.8592]]}}, "notes_on_the_results": {"notes": ["DFT reaches this structure both by itself and after a learned potential has taken the relaxation's first steps. No distortion of lower symmetry was looked for, except any that an order of spins or orbitals brings, so the crystal may be unstable against one.", "Its volume ends 5% smaller than in the measured structure from which it began. The calculation leaves out thermal and zero-point expansion.", "The strongest bonds, judged by their lengths, form chains and separate H₂O groups, and the shortest contact between those is H–O at 1.62 Å. Between atoms other than H it is O–O at 2.63 Å.", "The formation energy is relative to hcp Zn, H₂ molecules, graphite, O₂ molecules and orthorhombic S₈.", "No moments survive from a start with parallel spins.", "The band gap is indirect, from the zone-boundary point k = (−0.5, 0.5, 0.5) to the zone-boundary point k = (0.5, 0, 0). The least direct gap lies at the zone-boundary point k = (−0.5, 0.5, 0.5). Here k is in the reciprocal axes of the conventional cell."]}, "run_times": {"relaxation_and_ground_state": ["The learned potential PET-MAD, first guess at the structure, which DFT may not use (47 atoms): 20 s on 4 vCPUs (Intel Xeon).", "r²SCAN+rVV10 single point, 2 runs (47 atoms, 24 k-points, spin-polarised): 12 to 13 s each on 16 vCPUs (AMD EPYC).", "r²SCAN+rVV10 relaxation, 4 runs (47 atoms): from 10 s (18 k-points, 5 steps) to 42 s (24 k-points, 17 steps) on 16 vCPUs (AMD EPYC), summing to 1.7 min.", "r²SCAN+rVV10 single point with band energies, 3 runs (47 atoms, 24 k-points): from 8 s (bands at 15 k-points) to 25 s (bands at 107 k-points) on 16 vCPUs (AMD EPYC), summing to 49 s.", "Together these used 48 vCPU-minutes."]}}